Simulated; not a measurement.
{"formula": "Bi4Ta3O14", "space_group": "C2/c", "property": "electric field gradients and quadrupole couplings", "method": {"name": "r²SCAN", "program": "dft", "known_error": "In our tests on 74 crystals, none a known magnet or with a U, 83 quadrupole couplings lay typically 10% from the measured ones, but small ones can be far off, and in four salts with nearly degenerate d orbitals Fe's Mössbauer splittings were mostly 1.6 to 3 times too large."}, "notes": ["The gradients are for atoms at rest. Vzz is the tensor's principal value of largest size. A coupling is the size of eQVzz/h, for the isotope's tabulated quadrupole moment Q (Stone, IAEA, INDC(NDS)-0833, 2021, and for Bi arXiv:2503.19488). A site's number counts its element's sites in the structure's order. The gradients are calculated with harder PAW data than usual, which can change the gradients at elements other than Bi by about a tenth.", "Spin–orbit coupling is left out, which can move the gradients at and beside Bi and Ta. In our tests it moved some heavy elements' by next to nothing, and Bi's in Bi₂Se₃ by over half.", "The gradients are those of the magnetic state, whose order, uneven filling of the orbitals or slight distortion can give a site a gradient or an asymmetry that the structure's symmetry forbids. Where it makes a site's atoms differ, the largest is given. An NQR line leaves out the hyperfine field of that order, which would split it.", "The remaining notes are on the crystal's structure and ground state.", "Without a U, r²SCAN can turn an insulating oxide or halide with moments into a metal.", "r²SCAN can give a metal moments that are too large, or that the real one lacks, and can choose the wrong order."], "caution": "Some of these results are doubtful; see the notes after them.", "values": {"sites": {"Bi1": {"Vzz_1e21_V_per_m2": 18.4, "asymmetry": 0.5, "Vzz_axis": "at 85° to its shortest bond (to O)", "isotope": "209Bi", "quadrupole_coupling_size_MHz": 188, "highest_NQR_line_MHz": 30.7}, "Bi2": {"Vzz_1e21_V_per_m2": -50.3, "asymmetry": 0.52, "Vzz_axis": "at 40° to its shortest bond (to O)", "isotope": "209Bi", "quadrupole_coupling_size_MHz": 514, "highest_NQR_line_MHz": 83.7}, "Ta1": {"Vzz_1e21_V_per_m2": -7.7, "asymmetry": 0.46, "isotope": "181Ta", "quadrupole_coupling_size_MHz": 590, "highest_NQR_line_MHz": 124}, "Ta2": {"Vzz_1e21_V_per_m2": -7.88, "asymmetry": 0.99, "isotope": "181Ta", "quadrupole_coupling_size_MHz": 604, "highest_NQR_line_MHz": 116}, "O1": {"Vzz_1e21_V_per_m2": 3.02, "asymmetry": 0.47, "isotope": "17O", "quadrupole_coupling_size_MHz": 1.87, "highest_NQR_line_MHz": 0.539}, "O2": {"Vzz_1e21_V_per_m2": -7.61, "asymmetry": 0.06, "isotope": "17O", "quadrupole_coupling_size_MHz": 4.71, "highest_NQR_line_MHz": 1.41}, "O3": {"Vzz_1e21_V_per_m2": -3.68, "asymmetry": 0.71, "isotope": "17O", "quadrupole_coupling_size_MHz": 2.28, "highest_NQR_line_MHz": 0.632}, "O4": {"Vzz_1e21_V_per_m2": -2.09, "asymmetry": 0.5, "isotope": "17O", "quadrupole_coupling_size_MHz": 1.29, "highest_NQR_line_MHz": 0.371}, "O5": {"Vzz_1e21_V_per_m2": -2.79, "asymmetry": 0.87, "isotope": "17O", "quadrupole_coupling_size_MHz": 1.73, "highest_NQR_line_MHz": 0.467}, "O6": {"Vzz_1e21_V_per_m2": -3.1, "asymmetry": 0.26, "isotope": "17O", "quadrupole_coupling_size_MHz": 1.92, "highest_NQR_line_MHz": 0.568}, "O7": {"Vzz_1e21_V_per_m2": 4.13, "asymmetry": 0.12, "isotope": "17O", "quadrupole_coupling_size_MHz": 2.56, "highest_NQR_line_MHz": 0.764}}}, "structure": {"cell": {"a": 13.142, "b": 7.599, "c": 12.045, "beta": 101.78}, "sites": [["Bi", "8f", 0.1129, 0.1394, 0.4708], ["Bi", "8f", 0.1194, 0.395, 0.0091], ["Ta", "4e", 0, 0.8493, 0.25], ["Ta", "8f", 0.2469, 0.1142, 0.2414], ["O", "8f", 0.0036, 0.1298, 0.9152], ["O", "8f", 0.0224, 0.3913, 0.4223], ["O", "8f", 0.1103, 0.045, 0.2732], ["O", "8f", 0.1112, 0.3205, 0.78], ["O", "8f", 0.2047, 0.3476, 0.5867], ["O", "8f", 0.2057, 0.3612, 0.216], ["O", "8f", 0.2091, 0.0602, 0.0837]], "relaxed_in": "r²SCAN", "starting_structure": "a calculated one from the Materials Project"}, "ground_state": {"method": "r²SCAN", "program": "dft", "energy_above_hull_meV_per_atom": 69, "magnetic_order": "ferromagnetic", "kind_of_order_is_decided_in_this_method": false}, "notes_on_the_results": {"notes": ["By Löwdin's projections, Bi1's p orbital along the axis of Vzz holds 0.49 electrons, and the two across it 0.53 each on average; Bi2's p orbital along the axis of Vzz holds 0.60 electrons, and the two across it 0.49 each on average. These counts move charge from anions to cations, so they compare only between sites with like neighbours, and to about 0.03 electron. In our tests an imbalance of under 0.2 electron followed the gradient poorly.", "At Ta1, Ta2, O1, O2, O3, O4, O5, O6 and O7, a coarser mesh of k-points may change the gradient by up to a quarter, or by 0.04 × 10²¹ V/m² where it is small.", "Where the asymmetry is near 1, Vzz's sign and axis say little.", "The remaining notes are on the crystal's structure and ground state.", "The magnetic order is undecided, since the lowest states are too close to rank with confidence.", "The ground state's Fermi level lies about 0.3 eV below a gap of about 3.3 eV, with 2 holes between them for every 42 atoms. A functional without exact exchange, or a high symmetry, can spread out a carrier that the real crystal traps."]}, "run_times": {"this_property": ["r²SCAN single point with electric field gradients (42 atoms, 196 k-points, spin-polarised, 800 eV cutoff): 5.6 min on 32 vCPUs (AMD EPYC).", "r²SCAN single point with electric field gradients (42 atoms, 96 k-points, spin-polarised, 800 eV cutoff): 5.3 min on 16 vCPUs (AMD EPYC).", "r²SCAN single point (42 atoms, 192 k-points, spin-polarised): 4.1 min on 16 vCPUs (AMD EPYC).", "Together these used 5.5 vCPU-hours."]}}